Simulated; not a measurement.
{"formula": "MnRu2Zn", "space_group": "P4/mmm", "property": "Bader charges", "method": {"name": "r²SCAN, with Bader's analysis of the density", "program": "our DFT code", "known_error": "In our tests on over 100 crystals, our DFT code's and VASP's mean charges of an element differed by 0.01 e in the median, and by about 0.3 e at most, in perchlorates, where our DFT code's match a calculation with all the electrons."}, "notes": ["A Bader charge is not an oxidation state: in a salt it's usually smaller, and in an alloy it also counts how the atoms share the space.", "Our own script averages the atoms' charges, and gives any maximum of the density on a bond between two like atoms of a non-metal or metalloid to those atoms.", "Electrons between the atoms, as in an electride, count as an atom's unless the density has a maximum there.", "The remaining notes are on the crystal's structure and ground state.", "r²SCAN can give a metal moments that are too large, or that the real one lacks, and can choose the wrong order."], "values": {"mean_charges_e": {"Mn": 0.73, "Ru": -0.5, "Zn": 0.27}, "mean_basin_volumes_Å3": {"Mn": 9.7, "Ru": 16.2, "Zn": 10.9}}, "structure": {"cell": {"a": 2.966, "c": 6.039}, "sites": [["Mn", "1a", 0, 0, 0], ["Ru", "2h", 0.5, 0.5, 0.2432], ["Zn", "1b", 0, 0, 0.5]], "relaxed_in": "r²SCAN", "starting_structure": "a calculated one from the Alexandria database"}, "ground_state": {"method": "r²SCAN", "program": "our DFT code", "energy_above_hull_meV_per_atom": 49, "magnetic_order": "antiferromagnetic"}, "run_times": {"this_property": ["Our DFT code, r²SCAN single point with Bader charges (8 atoms, 864 k-points, spin-polarised): 49 s on 4 vCPUs (AMD EPYC)."]}}